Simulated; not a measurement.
{"formula": "CaLa5Te8", "space_group": "I-4", "property": "Bader charges", "method": {"name": "r²SCAN+rVV10, with Bader's analysis of the density", "program": "our DFT code", "known_error": "In our tests on over 100 crystals, our DFT code's and VASP's mean charges of an element differed by 0.01 e in the median, and by about 0.3 e at most, in perchlorates, where our DFT code's match a calculation with all the electrons."}, "notes": ["A Bader charge is not an oxidation state: in a salt it's usually smaller, and in an alloy it also counts how the atoms share the space.", "Our own script averages the atoms' charges, and gives any maximum of the density on a bond between two like atoms of a non-metal or metalloid to those atoms.", "Electrons between the atoms, as in an electride, count as an atom's unless the density has a maximum there.", "The values leave out spin–orbit coupling."], "values": {"mean_charges_e": {"Ca": 1.47, "La": 1.66, "Te": -1.22}, "mean_basin_volumes_Å3": {"Ca": 15.0, "La": 23.2, "Te": 39.8}}, "structure": {"cell": {"a": 9.626, "c": 9.701}, "sites": [["Ca", "2a", 0, 0, 0], ["La", "2c", 0, 0.5, 0.25], ["La", "8g", 0.1246, 0.2503, 0.6286], ["Te", "8g", 0.0726, 0.3213, 0.9536], ["Te", "8g", 0.0765, 0.1758, 0.3045]], "relaxed_in": "r²SCAN+rVV10", "starting_structure": "a calculated one from the Alexandria database"}, "ground_state": {"method": "r²SCAN+rVV10", "program": "our DFT code", "energy_above_hull_meV_per_atom": 11, "magnetic_order": "none"}, "notes_on_the_results": {"notes": ["The remaining notes are on the crystal's structure and ground state.", "The ground state's Fermi level lies about 0.4 eV above a gap of about 1.5 eV, with 1 electron between them for every 14 atoms."]}, "run_times": {"this_property": ["Our DFT code, r²SCAN+rVV10 single point with Bader charges (14 atoms, 192 k-points): 31 s on 16 vCPUs (AMD EPYC)."]}}